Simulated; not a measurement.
{"formula": "K3NaP2O7", "space_group": "C222_1", "property": "spin–orbit splittings at the band edges", "method": {"name": "r²SCAN with spin–orbit coupling", "program": "dft", "known_error": "In our tests on 11 semiconductors with no atom heavier than tellurium, r²SCAN's split-off energies were typically 5% under the measured ones (in Carrier and Wei, arXiv:cond-mat/0403409), while its gaps are usually too narrow, and its spin splittings have had only one test against measurement (Sakano et al., arXiv:1205.3005)."}, "notes": ["The bands, and so the gap, were made self-consistent with spin–orbit coupling, with no atom moved.", "Coordinates of k are in the reciprocal axes of the conventional cell.", "The remaining notes are on the crystal's structure and ground state.", "The gap in r²SCAN is typically 20 to 30% too narrow, by our tests."], "structure": {"cell": {"a": 6.062, "b": 9.884, "c": 13.491}, "sites": [["K", "4a", 0.1169, 0, 0], ["K", "8c", 0.1002, 0.3442, 0.1144], ["Na", "4b", 0, 0.9956, 0.25], ["P", "8c", 0.1099, 0.3154, 0.8507], ["O", "4b", 0, 0.6189, 0.25], ["O", "8c", 0.0681, 0.3269, 0.5706], ["O", "8c", 0.1789, 0.1709, 0.8275], ["O", "8c", 0.1919, 0.0938, 0.3715]], "relaxed_in": "r²SCAN", "starting_structure": "a guess, made by putting other elements into another crystal's structure, and relaxing or resizing it with learned potentials"}, "values": {"r²SCAN_gap_without_the_coupling_eV": 5.32, "r²SCAN_gap_with_the_coupling_eV": 5.32, "valence_top_at": "near k = (0.33, 0, 0)", "conduction_bottom_at": "Γ", "valence_spin_splitting_meV": 3, "conduction_spin_splitting_meV": 0, "conduction_spin_splitting_coefficient_α_eV_Å": "under 0.05"}, "ground_state": {"method": "r²SCAN", "program": "dft", "energy_above_hull_meV_per_atom": 0, "magnetic_order": "none"}, "notes_on_the_results": {"notes": ["Without the coupling, neither edge is a threefold level that lies clear of the other bands, so no split-off energy is given.", "Spins at the valence edge: the band's two branches lie 3.2 meV apart. The edge is a valley away from the k-points at which time reversal makes them meet, so it has no linear coefficient.", "Spins at the conduction edge: the band's two branches lie within 1 meV of each other. Near Γ they have no splitting that is linear in k, or one with a coefficient under 0.05 eV Å."]}, "run_times": {"this_property": ["r²SCAN+SOC single point with band energies (26 atoms, 24 k-points, with a search for the band edges over many further k-points): 83 s on 16 vCPUs (AMD EPYC)."]}}